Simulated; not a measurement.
{"formula": "Tl6PbCl8", "space_group": "R-3", "property": "relaxed structure and formation energy", "method": {"name": "r²SCAN+rVV10", "program": "dft"}, "notes": ["A learned potential took the relaxation's first steps, and DFT finished it. No distortion of lower symmetry was looked for, except any that an order of spins or orbitals brings, so the crystal may be unstable against one.", "The values with spin–orbit coupling rest on a further run, with no atom moved. All the others leave it out. In our tests on four compounds of Pb, formation energies lay 0.12 eV per atom below measured enthalpies on average without the coupling, and 0.03 below with it.", "The hull is built from a list of measured and predicted phases of these elements, in the same method. Most of those were relaxed by a learned potential and then loosely by DFT, which in a few left the potential's cell as it was.", "Without spin–orbit coupling, which lowers free atoms of Tl, Pb, Bi and Po, the cohesive energy is too high.", "A label such as Cl1 counts that element's sites, in the structure's order.", "The formation energy is relative to hcp Tl, fcc Pb and Cl₂ molecules.", "Our list of phases has no other structure of this formula, so none was compared.", "Without spin–orbit coupling, the gap in r²SCAN+rVV10 of a halide of Tl or Pb is typically about 10% too narrow.", "With spin–orbit coupling a gap in r²SCAN+rVV10 is usually too narrow, so it needn't be nearer the real one than the gap without."], "structure": {"cell": {"a": 9.352, "c": 18.593}, "sites": [["Tl", "18f", 0.0148, 0.4043, 0.92], ["Pb", "3a", 0, 0, 0], ["Cl", "6c", 0, 0, 0.33], ["Cl", "18f", 0.0018, 0.2545, 0.0866]], "relaxed_in": "r²SCAN+rVV10", "before_relaxation": {"source": "a calculated one from the Alexandria database", "space_group": "R-3", "cell": {"a": 9.601, "c": 19.049}, "sites": [["Tl", "18f", 0.0256, 0.4074, 0.9197], ["Pb", "3a", 0, 0, 0], ["Cl", "6c", 0, 0, 0.3271], ["Cl", "18f", 0.0048, 0.2523, 0.0857]]}}, "values": {"formation_energy_eV_per_atom": -1.226, "energy_above_hull_meV_per_atom": 42, "cohesive_energy_eV_per_atom": 3.07, "band_gap_eV": 3.56, "gap_is_direct": false, "least_direct_gap_eV": 3.62, "density_g_per_cm3": 6.07, "volume_Å3_per_atom": 31.29, "magnetic_order": "none", "formation_energy_with_spin_orbit_eV_per_atom": -1.135, "band_gap_with_spin_orbit_eV": 3.14, "least_direct_gap_with_spin_orbit_eV": 3.16, "dimensions_of_bonding": 3, "is_polar": false, "nearest_neighbours_Å": {"Pb–Cl": 2.87, "Tl–Cl": 3.1}, "neighbours": {"Tl": "7 Cl at 3.10 to 3.38 Å and 1 Tl at 3.55 Å", "Pb": "6 Cl at 2.87 Å [PbCl₆ octahedron]", "Cl1": "6 Tl (3 at 3.10 and 3 at 3.36 Å)", "Cl2": "1 Pb at 2.87 Å and 5 Tl at 3.15 to 3.38 Å"}, "shortest_distances_of_other_pairs_Å": {"Tl–Pb": 4.0}, "lowest_mixture_of_other_formulas": [{"formula": "TlCl", "space_group": "Pm-3m", "share_of_atoms": 0.733, "formation_energy_eV_per_atom": -1.214, "structure_is_from": "the Materials Project"}, {"formula": "TlPb2Cl5", "space_group": "P2_1/c", "share_of_atoms": 0.267, "formation_energy_eV_per_atom": -1.416, "structure_is_from": "the Materials Project"}], "energy_above_that_mixture_meV_per_atom": 42}, "notes_on_the_results": {"notes": ["Through its 7 Cl, Tl shares faces with 3 Tl and 1 Pb, edges with 7 Tl, and corners with 6 Tl and 2 Pb. Through its 6 Cl, Pb shares faces with 6 Tl, and corners with 12 Tl.", "The relaxed crystal is itself among the listed phases, one from Alexandria.", "No moments survive from a start with parallel spins.", "The band gap is indirect, from a point near k = (0.41, 0.13, 0.26) to a point near k = (0.59, −0.37, 0.81). At their nearest, the two edges' k-points lie 0.19 Å⁻¹ apart. The least direct gap lies at a point near k = (0.5, −0.23, 0.73). Here k is in the reciprocal axes of the conventional cell."], "on_the_method": {"known_error": "On compounds with a large volume per atom in our tests, it missed measured formation enthalpies by 0.06 eV per atom and volumes by 1.7% on average. Its competing phases and elements may have used any of our builds. Put on one zero, their energies agreed within 0.13 meV per atom in nine of ten, but about one magnetic run in fifty ended in another state."}}, "run_times": {"relaxation_and_ground_state": ["The learned potential PET-MAD, first guess at the structure, which DFT may not use (15 atoms): 19 s on 4 vCPUs (AMD EPYC).", "r²SCAN+rVV10 single point, 2 runs (15 atoms, 3×3×3 k-mesh): 13 s and 23 s (spin-polarised) on 4 vCPUs (Intel Xeon).", "r²SCAN+rVV10 relaxation, 2 runs (15 atoms): 6 s (80 k-points, 2 steps) and 17 s (3×3×3 k-mesh, 8 steps) on 16 vCPUs.", "r²SCAN+rVV10 single point with band energies, 3 runs (15 atoms, 3×3×3 k-mesh): from 12 s (bands at 45 k-points) to 14 s (bands at 80 k-points) on 16 vCPUs (Intel Xeon), summing to 39 s.", "r²SCAN+rVV10 single point with band energies (15 atoms, 3×3×3 k-mesh, bands at 9 k-points): 18 s on 4 vCPUs (Intel Xeon).", "r²SCAN+rVV10+SOC single point with band energies, 2 runs (15 atoms, 3×3×3 k-mesh): 20 s (with a search for the band edges over many further k-points) and 21 s (bands at 12 k-points) on 16 vCPUs (Intel Xeon).", "Together these used 32 vCPU-minutes."]}}